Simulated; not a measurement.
{"formula": "Ba3Tb2P4S16", "space_group": "Pbcn", "property": "relaxed structure and ground state", "method": {"name": "r²SCAN+rVV10", "program": "our DFT code", "in_general": "The crystal is relaxed with density functional theory in our DFT code, a plane-wave PAW code, using r²SCAN+rVV10, with spin. That is r²SCAN, a meta-GGA functional, with the nonlocal rVV10 term for dispersion forces. DFT starts from a learned potential's guess (PET-MAD or PET-OMat) where that lies near the starting structure, and from the starting structure too where the guess goes far. A few collinear magnetic orders are tried wherever a moment survives, and the relaxation keeps the starting symmetry unless such an order lowers it. All this is at 0 K, for perfectly ordered crystals, without zero-point energy, spin–orbit coupling or a Hubbard U.", "caveats": ["Holding 4f in the core leaves false steps in formation energy. Beyond La's own error against measurement, our sesquioxides in plain r²SCAN are bound too weakly by 0.4 eV for each Pr, 0.25 for Nd and 0.1 for Sm, and too strongly by up to 0.1 for Tb to Er and 0.2 for Tm.", "The steps are smaller in alloys. The energy above competing phases mostly cancels these steps. A frozen 4f shell overstates the lanthanides' contraction. In our r²SCAN tests against measured cells, insulators' volumes were typically 2% too large with Pr or Nd and 1 to 2% too small with Dy to Tm, against 0.5% too large with Y, La or Lu.", "Our PAW files hold the 4f electrons of Tb in the core, as those of a trivalent ion, so its 4f moments and levels are left out unless a method treats that shell by name."]}, "notes": ["Tb is calculated as trivalent, with its 4f electrons held in the core, so their moment and levels are left out. Its PAW file is pslibrary's, regenerated by Quantum ESPRESSO 7.5's atomic code with an added f projector that was set by agreement with VASP.", "Holding 4f in the core leaves false steps in formation energy. Beyond La's own error against measurement, our sesquioxides in plain r²SCAN are bound too weakly by 0.4 eV for each Pr, 0.25 for Nd and 0.1 for Sm, and too strongly by up to 0.1 for Tb to Er and 0.2 for Tm. Gd's and Lu's, with 4f in the valence, are 0.15 and 0.2 too weak on that scale. The steps are smaller in alloys. The energy above competing phases mostly cancels these steps. A frozen 4f shell overstates the lanthanides' contraction. In our r²SCAN tests against measured cells, insulators' volumes were typically 2% too large with Pr or Nd and 1 to 2% too small with Dy to Tm, against 0.5% too large with Y, La or Lu."], "structure": {"cell": {"a": 19.11, "b": 10.255, "c": 12.621}, "sites": [["Ba", "4c", 0, 0.1189, 0.25], ["Ba", "8d", 0.2281, 0.2133, 0.6124], ["Tb", "8d", 0.0738, 0.3712, 0.8877], ["P", "8d", 0.1033, 0.4957, 0.1397], ["P", "8d", 0.1309, 0.059, 0.9527], ["S", "8d", 0.0163, 0.3874, 0.0999], ["S", "8d", 0.0314, 0.1173, 0.9153], ["S", "8d", 0.0692, 0.3182, 0.6687], ["S", "8d", 0.1462, 0.0668, 0.1147], ["S", "8d", 0.1499, 0.1207, 0.3956], ["S", "8d", 0.153, 0.4337, 0.2699], ["S", "8d", 0.1691, 0.4946, 0.5141], ["S", "8d", 0.1928, 0.205, 0.8876]], "relaxed_in": "r²SCAN+rVV10", "starting_structure": "a measured one from the Crystallography Open Database", "before_relaxation": {"space_group": "Pbcn", "cell": {"a": 19.113, "b": 10.261, "c": 12.616}, "sites": [["Ba", "4c", 0, 0.1196, 0.25], ["Ba", "8d", 0.2278, 0.2111, 0.6112], ["Tb", "8d", 0.0736, 0.3715, 0.887], ["P", "8d", 0.1027, 0.4954, 0.1397], ["P", "8d", 0.1312, 0.0609, 0.9514], ["S", "8d", 0.0163, 0.3868, 0.1001], ["S", "8d", 0.0316, 0.1175, 0.9142], ["S", "8d", 0.0695, 0.3189, 0.6675], ["S", "8d", 0.1469, 0.0689, 0.1127], ["S", "8d", 0.1503, 0.1181, 0.3945], ["S", "8d", 0.1528, 0.4327, 0.2698], ["S", "8d", 0.1684, 0.4938, 0.5139], ["S", "8d", 0.1929, 0.2058, 0.8854]]}}, "values": {"volume_Å3_per_atom": 24.73, "density_g_per_cm3": 3.67, "band_gap_eV": 2.67, "least_direct_gap_eV": 2.68, "magnetic_order_without_4f_moments": "none"}, "measured": ["The calculation began from the structure of COD 4000674 (Klawitter et al., Chemistry of Materials, 2005, doi:10.1021/cm051860n)."], "notes_on_the_results": {"notes": ["Relaxed Ba₃Tb₂P₄S₁₆: space group Pbcn, 100 atoms in the primitive cell, 24.73 Å³ per atom, 3.67 g/cm³", "Neighbours: Ba1 has 8 S at 3.25 to 3.40 Å [distorted BaS₈ cube]. Ba2 has 9 S at 3.23 to 3.54 Å. Tb has 8 S at 2.75 to 3.02 Å. P1 and P2 have 4 S at 2.00 to 2.08 Å. S1 and S3 have 1 P at 2.05 to 2.06 Å, 2 Tb at 2.82 to 3.02 Å and 1 Ba at 3.30 to 3.36 Å. S2 and S6 have 1 P at 2.00 to 2.05 Å, 1 Tb at 2.75 to 2.92 Å and 1 Ba at 3.25 to 3.38 Å. S4 has 1 P at 2.07 Å and 3 Ba (1 at 3.27, 1 at 3.30 and 1 at 3.32 Å). S5 has 1 P at 2.01 Å and 2 Ba at 3.26 and 3.40 Å. S7 and S8 have 1 P at 2.03 to 2.08 Å, 1 Tb at 2.78 to 2.84 Å and 2 Ba at 3.23 to 3.54 Å. The shortest Ba–P distance is 3.84 Å.", "Formation energy: −1.401 eV per atom, from bcc Ba (space group Im-3m), hcp Tb (space group P6_3/mmc; taken without spin, though weak 5d moments would lower it by about 20 meV per atom), black P (space group Cmce; measured enthalpies usually start from red P or else from white P, which lies higher) and orthorhombic S₈ (space group Fddd).", "Magnetism: no moments survive from a start with parallel spins. Tb's 4f moment is left out, since its 4f electrons are held in the core.", "Band gap (r²SCAN+rVV10): 2.67 eV, indirect, from Γ to a point near k = (0.06, 0.18, 0.21). At their nearest, the two edges' k-points lie 0.15 Å⁻¹ apart. The least direct gap is 2.68 eV, at a point near k = (0, 0, 0.17). Here k is in the reciprocal axes of the conventional cell."]}, "run_times": {"this_calculation": ["The learned potential PET-OMat, first guess at the structure, which DFT may not use (100 atoms): 12 s on 4 vCPUs (Intel Xeon).", "Our DFT code, r²SCAN+rVV10 single point, 2 runs (100 atoms): 34 s (4 k-points, spin-polarised) and 54 s (18 k-points) on 16 vCPUs.", "Our DFT code, r²SCAN+rVV10 relaxation (100 atoms, 4 k-points, 6 steps): 37 s on 16 vCPUs (AMD EPYC).", "Our DFT code, r²SCAN+rVV10 single point with band energies, 3 runs (100 atoms, 4 k-points): from 57 s (bands at 20 k-points) to 89 s (bands at 36 k-points) on 16 vCPUs (AMD EPYC), summing to 3.4 min.", "Together these used 89 vCPU-minutes."]}}